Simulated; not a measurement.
{"material": "amorphous Al₆₁Zr₃₂Nb₇ oxide", "family": "amorphous high-κ oxides", "design": {"base": "Al", "second": "Nb", "second_percent": 7, "third": "Zr", "third_percent": 32, "fourth": null, "fourth_percent": 0, "nitrogen": 0}, "nominal_atomic_percent": {"Al": 22.34, "Nb": 2.56, "O": 63.37, "Zr": 11.72}, "method": "One cell of this glass, which learned potentials quenched from the melt and DFT then relaxed. One cell's values scatter about the glass's. Springs kept the hot anions from pairing. So fast a quench leaves more disorder than a real glass has, and the composition may really crystallise or unmix. VASP then calculated the cells in r²SCAN+rVV10 at one k-point, without spin. A cell counts as relaxed if no force is over 0.15 eV/Å. A learned potential proposes how the ions follow a strain or a field, and directions in which it slides are pinned. That can leave one cell's modulus a fifth too high. The moduli are Voigt's averages, an upper bound. Neighbours are counted within 1.32 times the cation's usual distance to its three nearest anions, and their means are over the cations. The mean bond length averages each kind of bond's median. The formation energy is from the elements' crystals and molecules, whose runs had their own cutoff and k-meshes, with no correction. The electrons' responses are plain r²SCAN's. The spectrum is of independent electrons on a finer mesh, with the empty bands raised by HSE06's shift. Tauc's line is fitted where α is 30,000 to 200,000 per cm, and no gap is given where it ends well below the cells' lowest transitions. The index is at 633 nm, from ε∞ in a finite field, with that spectrum's dispersion.", "check_against_measurements": {"summary": "Against measurements on dense films and bulk glasses of oxides and oxynitrides, this method's mean error, and its root-mean-square error in a change, were: density 1% low and 5% (45 cases); Young's modulus 18% low and 21% (29 cases); index 1% high and 3% (34 cases); dielectric constant κ 3% low and 37% (76 cases); Tauc gap 13% low and 23% (31 cases, and 1 with no value). Over amorphous materials of all sorts, they were 1% high and 2% for 50 bond lengths, and 1% high and 13% for 53 coordination numbers. No formation energy or thermal conductivity was compared.", "properties": {"density": {"bar": "met", "least_change_taken_as_resolved": "12%"}, "Young's modulus": {"bar": "missed, with an error in a change of 21% (23% among films), against a bar of 11% and 64% for predicting no change", "least_change_taken_as_resolved": "26%"}, "refractive index": {"bar": "missed, with an error in a change of 4.1% among films, against a bar of 3.5% and 19% for predicting no change", "least_change_taken_as_resolved": "7%"}, "dielectric constant κ": {"bar": "missed, with an error in a change of 37% (45% among films), against a bar of 15% and 90% for predicting no change", "least_change_taken_as_resolved": "57%"}, "Tauc gap": {"bar": "missed, with an error in a change of 23%, against a bar of 9% and 39% for predicting no change", "least_change_taken_as_resolved": "26%"}, "mean bond length": {"bar": "missed, with an error in a change of 2.7% among films, against a bar of 2% and 22% for predicting no change", "least_change_taken_as_resolved": "4%"}, "mean coordination number": {"bar": "missed, with an error in a change of 13% (15% among films), against a bar of 10% and 69% for predicting no change", "least_change_taken_as_resolved": "17%"}}}, "known_limit": "In the comparison with measurements, five of nine films with much La or Zr had a calculated κ of 1.6 to 1.8 times the measured one, though two of LaLuO₃ had a third too little. So a rise in κ that comes from adding either may not be real.", "atoms_in_the_cell": {"Al": 22, "Nb": 2, "O": 62, "Zr": 12}, "density_g_per_cm3": 4.461, "youngs_modulus_gpa": 164.547, "mean_coordination": 5.639, "mean_bond_length_angstrom": 1.968, "formation_energy_ev_per_atom": -3.369, "static_dielectric_constant": 15.852, "refractive_index": 1.962, "tauc_gap_ev": 4.716, "bulk_modulus_gpa": 129.121, "shear_modulus_gpa": 63.897, "electronic_dielectric_constant": 3.742, "hse06_gap_between_levels_at_gamma_ev": 4.639, "failures": [], "structure_from_the_learned_potential": {"cubic_cell_side_angstrom": 10.251, "positions_angstrom": {"Al": [[1.595, 0.213, 2.906], [5.648, 1.893, 1.076], [8.886, 6.265, 1.463], [1.933, 7.01, 1.914], [8.612, 2.838, 4.834], [6.133, 6.839, 7.066], [2.216, 8.335, 4.364], [3.94, 9.489, 1.643], [5.201, 8.387, 4.617], [0.016, 9.414, 5.868], [7.112, 0.05, 5.752], [7.163, 7.698, 9.544], [9.33, 9.216, 0.686], [3.601, 5.844, 3.871], [10.087, 2.727, 2.542], [4.697, 4.607, 6.575], [8.747, 10.055, 8.304], [7.035, 5.695, 4.576], [6.549, 9.977, 2.565], [5.874, 2.886, 3.706], [9.059, 0.036, 3.145], [1.055, 5.27, 9.583]], "Nb": [[0.348, 2.21, 7.46], [8.324, 3.665, 0.116]], "O": [[8.621, 6.151, 5.572], [8.059, 9.827, 1.723], [7.306, 3.88, 4.077], [2.537, 5.098, 8.387], [5.496, 8.191, 8.286], [0.756, 5.105, 5.823], [1.614, 1.619, 8.935], [7.567, 9.748, 4.103], [5.505, 0.048, 0.855], [3.297, 4.978, 5.556], [0.138, 6.958, 2.17], [6.911, 2.381, 10.204], [4.409, 4.963, 10.149], [2.384, 2.59, 6.666], [0.191, 2.248, 5.523], [5.155, 8.911, 2.915], [1.976, 3.779, 0.305], [9.629, 2.607, 0.892], [5.773, 7.134, 0.289], [4.561, 2.509, 4.863], [0.185, 9.802, 4.17], [3.495, 9.008, 10.181], [4.168, 2.134, 0.012], [8.528, 7.609, 0.422], [0.206, 10.135, 1.769], [5.345, 9.905, 5.528], [0.874, 0.098, 7.078], [7.455, 4.938, 1.197], [10.118, 9.499, 9.349], [0.427, 6.384, 8.114], [8.718, 3.578, 6.481], [9.729, 5.186, 0.239], [5.065, 3.398, 2.069], [8.187, 6.339, 3.165], [7.463, 9.452, 9.314], [3.69, 0.369, 7.889], [6.221, 1.446, 2.745], [6.403, 0.776, 7.59], [8.946, 1.784, 3.415], [2.63, 10.147, 4.66], [0.913, 7.875, 5.625], [5.394, 5.568, 3.691], [1.971, 6.641, 0.163], [0.299, 3.835, 8.368], [1.407, 2.106, 3.057], [4.497, 6.16, 7.469], [2.834, 4.222, 3.239], [2.366, 8.718, 2.546], [7.6, 6.775, 8.09], [2.564, 8.006, 7.981], [3.688, 7.545, 4.961], [8.616, 9.568, 6.583], [6.372, 7.373, 5.397], [6.378, 4.984, 6.281], [7.836, 4.237, 8.633], [8.903, 1.57, 8.193], [4.904, 3.212, 7.641], [3.696, 6.497, 2.099], [3.111, 0.775, 2.0], [10.141, 4.168, 3.598], [7.318, 1.801, 5.576], [1.867, 6.539, 3.758]], "Zr": [[1.919, 9.759, 8.809], [7.023, 2.728, 7.433], [1.727, 3.569, 4.863], [3.868, 6.842, 9.415], [9.094, 5.423, 7.377], [2.978, 2.865, 1.743], [3.788, 0.963, 5.897], [10.043, 6.18, 4.129], [5.413, 5.513, 1.534], [5.366, 10.021, 9.016], [3.138, 3.116, 8.853], [2.127, 6.413, 6.807]]}}, "structure_relaxed_by_dft": {"cubic_cell_side_angstrom": 10.218, "positions_angstrom": {"Al": [[1.698, 0.295, 2.946], [5.621, 1.846, 1.111], [8.786, 6.24, 1.405], [1.914, 7.12, 1.869], [8.622, 2.799, 4.82], [6.026, 6.722, 7.011], [2.149, 8.405, 4.381], [3.992, 9.47, 1.671], [5.152, 8.339, 4.586], [10.187, 9.362, 5.893], [7.13, 0.004, 5.718], [7.073, 7.661, 9.436], [9.539, 8.87, 0.912], [3.537, 5.876, 3.81], [10.092, 2.75, 2.479], [4.65, 4.395, 6.325], [8.79, 9.97, 8.382], [6.995, 5.662, 4.549], [6.64, 9.896, 2.547], [5.916, 2.889, 3.697], [9.146, 0.049, 3.117], [1.025, 5.248, 9.586]], "Nb": [[0.31, 2.194, 7.452], [8.306, 3.608, 0.099]], "O": [[8.566, 6.139, 5.513], [8.166, 9.672, 1.721], [7.349, 3.87, 4.04], [2.471, 5.096, 8.395], [5.38, 8.103, 8.226], [0.697, 5.128, 5.781], [1.597, 1.625, 8.906], [7.668, 9.699, 4.095], [5.544, 0.021, 0.858], [3.207, 5.004, 5.48], [0.038, 7.353, 1.998], [6.888, 2.361, 0.003], [4.356, 4.883, 10.127], [2.386, 2.613, 6.629], [0.187, 2.239, 5.498], [5.223, 8.84, 2.891], [1.937, 3.775, 0.324], [9.622, 2.55, 0.84], [5.712, 7.084, 0.252], [4.712, 2.763, 5.04], [0.282, 9.762, 4.208], [3.47, 9.021, 10.182], [4.156, 2.106, 0.018], [8.419, 7.52, 0.312], [0.329, 10.171, 1.813], [5.37, 9.861, 5.455], [0.743, 0.083, 7.15], [7.407, 4.897, 1.165], [10.108, 9.365, 9.458], [0.376, 6.365, 8.123], [8.704, 3.556, 6.457], [9.738, 5.137, 0.371], [5.082, 3.365, 2.091], [8.154, 6.337, 3.104], [7.335, 9.415, 9.158], [3.61, 0.335, 7.853], [6.218, 1.394, 2.79], [6.168, 0.856, 7.503], [8.975, 1.793, 3.379], [2.705, 10.199, 4.734], [0.889, 7.842, 5.642], [5.353, 5.54, 3.662], [1.936, 6.649, 0.159], [0.253, 3.819, 8.377], [1.439, 2.147, 3.058], [4.42, 6.017, 7.388], [2.83, 4.251, 3.209], [2.431, 8.77, 2.577], [7.503, 6.707, 8.006], [2.54, 7.984, 7.966], [3.613, 7.528, 4.898], [8.556, 9.49, 6.63], [6.303, 7.303, 5.361], [6.34, 4.901, 6.228], [7.81, 4.216, 8.602], [8.831, 1.533, 8.192], [4.854, 3.201, 7.642], [3.669, 6.529, 2.061], [3.246, 0.834, 2.092], [10.139, 4.224, 3.503], [7.361, 1.75, 5.568], [1.762, 6.577, 3.632]], "Zr": [[1.89, 9.722, 8.848], [6.968, 2.74, 7.38], [1.685, 3.596, 4.831], [3.842, 6.778, 9.347], [9.046, 5.414, 7.332], [2.995, 2.897, 1.732], [3.92, 1.026, 5.984], [9.961, 6.228, 4.083], [5.381, 5.489, 1.516], [5.318, 9.963, 8.981], [3.135, 3.144, 8.838], [2.106, 6.389, 6.804]]}}, "run_times": ["melt and quench on the learned potential PET-MAD-S 1.6 (with VASP's single points, to correct its pressure), 6 runs (98 to 104 atoms): 6,893 to 7,285 s each on 4 vCPUs (AMD EPYC).", "r²SCAN+rVV10 relaxation in VASP, 6 runs (98 to 104 atoms): 303 to 701 s each on 16 vCPUs (AMD EPYC, Intel Xeon).", "r²SCAN response to a field in VASP, 4 runs (98 to 104 atoms): 805 to 1,572 s each on 16 vCPUs (AMD EPYC, Intel Xeon).", "r²SCAN+rVV10 force constants in VASP, 4 runs (98 to 104 atoms): 508 to 655 s each on 16 vCPUs (AMD EPYC, Intel Xeon).", "r²SCAN+rVV10 elastic constants in VASP, 6 runs (98 to 104 atoms): 632 to 1,185 s each on 16 vCPUs (AMD EPYC, Intel Xeon).", "HSE06 levels in VASP, 4 runs (98 to 104 atoms): 179 to 333 s each on 16 vCPUs (AMD EPYC, Intel Xeon).", "r²SCAN optical spectrum in VASP, 4 runs (98 to 104 atoms): 473 to 552 s each on 16 vCPUs (AMD EPYC, Intel Xeon)."]}